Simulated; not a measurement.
{"formula": "Rb2Ga2O(PO4)2", "space_group": "P-1", "property": "orbital make-up of the electronic states", "method": {"name": "r²SCAN, with Löwdin's projections of the states", "program": "our DFT code", "known_error": "In our tests on 61 crystals, our DFT code and VASP agreed within 0.05 eV on a centre and 1 point on a share nine times in ten, but another choice of orbitals often changes a share by 10 to 60% of itself, and typically moves a centre by 0.1 eV, or by 0.3 for an early metal's d and 0.7 for a metal's p."}, "notes": ["Our DFT code projects the states on free atoms' orbitals, made orthogonal by Löwdin's method, and our own script averages over energy, so counts and shares are approximate.", "A shell's centre is the mean energy of the middle 80% of its filled states, over all its element's atoms, and its marks are the means around their 10% and 90% points. Its count includes its share of the bonds, so a formally empty shell has one too.", "What a shell has below the lowest energy that is counted, as in the 2s bands of N, O and F, is left out, so its count can be short.", "Energies are from the valence-band top, and states are counted down to −12 eV, or −17 for Rb 4p and Ga 4s. A shell may have gaps between its marks, so its centre is a mean and needn't be a level. Weight in a distant band can pull a mark far out, and the centre too.", "The shares of the highest filled and the lowest empty state are means over any states that are degenerate with them. Those within 0.3 eV can differ, since a flatter band nearby can outweigh that state.", "These states are calculated without spin–orbit coupling, which would split Rb 4p.", "The remaining notes are on the crystal's structure and ground state.", "The gap in r²SCAN is typically 20 to 30% too narrow, by our tests."], "caution": "Some of these results are doubtful; see the notes after them.", "structure": {"cell": {"a": 4.864, "b": 7.173, "c": 7.676, "alpha": 97.12, "beta": 107.31, "gamma": 108.57}, "sites": [["Rb", "2i", 0.2106, 0.8065, 0.6533], ["Ga", "2i", 0.172, 0.2456, 0.9735], ["P", "2i", 0.3815, 0.6582, 0.2411], ["O", "1a", 0, 0, 0], ["O", "2i", 0.0586, 0.6728, 0.216], ["O", "2i", 0.326, 0.4282, 0.2045], ["O", "2i", 0.3896, 0.226, 0.5677], ["O", "2i", 0.4751, 0.7419, 0.0798]], "relaxed_in": "r²SCAN", "starting_structure": "a calculated one from the Open Quantum Materials Database"}, "values": {"filled_shells": {"Rb 4p": {"electrons_per_atom": 6.0, "centre_eV": -8.3, "lower_mark_eV": -8.5, "upper_mark_eV": -8.1}, "Ga 4s": {"electrons_per_atom": 0.5, "centre_eV": -6.71, "lower_mark_eV": -8.9, "upper_mark_eV": -3.3}, "Ga 4p": {"electrons_per_atom": 0.8, "centre_eV": -4.19, "lower_mark_eV": -7.5, "upper_mark_eV": -1.2}, "P 3p": {"electrons_per_atom": 1.1, "centre_eV": -4.74, "lower_mark_eV": -6.7, "upper_mark_eV": -2.0}, "O 2p": {"electrons_per_atom": 5.0, "centre_eV": -2.36, "lower_mark_eV": -6.2, "upper_mark_eV": -0.3}}, "shares_within_0.3_eV_of_the_valence_band_top_percent": {"O 2p": 97, "P 3p": 1, "the rest": 2}, "shares_within_0.3_eV_of_the_conduction_band_bottom_percent": {"Ga 4s": 25, "O 2p": 7, "Ga 4p": 1, "the rest": 67}, "shares_of_the_highest_filled_state_percent": {"O 2p": 98, "the rest": 2}, "shares_of_the_lowest_empty_state_percent": {"Ga 4s": 23, "O 2p": 5, "the rest": 71}}, "ground_state": {"method": "r²SCAN", "program": "our DFT code", "energy_above_hull_meV_per_atom": 10, "magnetic_order": "none"}, "notes_on_the_results": {"notes": ["The highest energy at which Rb 4p holds most of the states is −8.03 eV, with no empty range between that and the next filled states.", "The rest of the states lies in shells that aren't named, such as most elements' outer s, or in no orbital, as between the atoms. At the conduction-band bottom it is so large that the named shells are a poor description. Most metals' empty p shells aren't projected on, so their neighbours' counts and shares take in part of that weight."]}, "run_times": {"this_property": ["Our DFT code, r²SCAN single point with density of states (15 atoms, 96 k-points, 936-point k-mesh for the density of states): 35 s on 16 vCPUs (AMD EPYC)."]}}